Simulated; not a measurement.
{"formula": "Rb2Sb4S7", "space_group": "P-1", "property": "effective masses", "method": {"name": "r²SCAN+rVV10 without spin–orbit coupling or phonons, as the bare bands' conductivity masses, averaged over each edge's carriers at 300 K", "program": "The DFT code and BoltzTraP2 26.3.1", "known_error": "We have no test on bands as narrow as its holes', whose masses depend strongly on the functional, and whose real carriers often hop as small polarons, while in our tests the electrons' masses of 12 semiconductors were 8% off HSE06's."}, "notes": ["A carrier's mass is the harmonic mean over directions.", "The distance to the next band is the least at one k-point, among the states within 0.1 eV of the edge.", "Spin–orbit coupling on its heavy atoms can change the masses markedly.", "Coordinates of k are in the reciprocal axes of the conventional cell.", "The remaining notes are on the crystal's structure and ground state.", "The gap in r²SCAN+rVV10 is typically 20 to 30% too narrow, by our tests."], "caution": "The crystal's structure or ground state is in some doubt; see the notes after the results.", "values": {"electron_mass_mₑ": 1.3, "electron_masses_by_direction_mₑ": {"at 10° from [10−1]": 0.51, "at 16° from [1−11]": 4.8, "at 17° from b": 6.6}, "electron_density_of_states_mass_mₑ": 3.5, "effective_density_of_conduction_states_at_300_K_per_cm3": 1.6e+20, "conduction_bottom_at": "near k = (0.45, 0.28, 0.49)", "distance_to_the_next_conduction_band_eV": 0.08, "hole_mass_mₑ": 4.8, "hole_masses_by_direction_mₑ": {"at 9° from b": 2.3, "at 21° from the normal to the bc plane": 9.9, "at 13° from [101]": 10}, "hole_density_of_states_mass_mₑ": 4.9, "effective_density_of_valence_states_at_300_K_per_cm3": 2.7e+20, "valence_top_at": "zone-boundary point k = (0, 0.5, 0.5)", "distance_to_the_next_valence_band_eV": 0.0}, "structure": {"cell": {"a": 7.879, "b": 9.524, "c": 11.21, "alpha": 83.46, "beta": 84.52, "gamma": 70.67}, "sites": [["Rb", "2i", 0.1183, 0.216, 0.4504], ["Rb", "2i", 0.2333, 0.7986, 0.8772], ["Sb", "2i", -0.014, 0.3047, 0.7675], ["Sb", "2i", 0.2392, 0.3417, 0.0379], ["Sb", "2i", 0.3553, 0.9157, 0.1713], ["Sb", "2i", 0.4607, 0.4752, 0.662], ["S", "2i", 0.0366, 0.5552, 0.8379], ["S", "2i", 0.0682, 0.9473, 0.2857], ["S", "2i", 0.1372, 0.1546, 0.9482], ["S", "2i", 0.2741, 0.5248, 0.4674], ["S", "2i", 0.3215, 0.6042, 0.1445], ["S", "2i", 0.3879, 0.1554, 0.2121], ["S", "2i", 0.453, 0.2177, 0.6617]], "relaxed_in": "r²SCAN+rVV10", "starting_structure": "a calculated one from the Materials Project"}, "ground_state": {"method": "r²SCAN+rVV10", "program": "dft", "energy_above_hull_meV_per_atom": 14, "magnetic_order": "none"}, "notes_on_the_results": {"notes": ["The remaining notes are on the crystal's structure and ground state.", "The crystal lies 14 meV per atom above another structure of this formula, one built by analogy with a form of K₂Sb₄S₇, in space group C2/c."]}, "run_times": {"this_property": ["r²SCAN+rVV10 single point with band energies, 7 runs (26 atoms, 12 k-points): from 8 s (bands at 1 k-point) to 76 s (bands at 320 k-points) on 16 vCPUs (AMD EPYC), summing to 5.4 min.", "BoltzTraP2, band interpolation and Boltzmann transport (26 atoms, 11 bands, 565 irreducible k-points): 28 s on 4 vCPUs (Intel Xeon).", "Together these used 88 vCPU-minutes."]}}